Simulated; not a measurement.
{"formula": "MgCr2O7", "space_group": "P2_1", "property": "orbital make-up of the electronic states", "method": {"name": "r²SCAN, with Löwdin's projections of the states", "program": "our DFT code", "known_error": "In our tests on 61 crystals, our DFT code and VASP agreed within 0.05 eV on a centre and 1 point on a share nine times in ten, but another choice of orbitals often changes a share by 10 to 60% of itself, and typically moves a centre by 0.1 eV, or by 0.3 for an early metal's d and 0.7 for a metal's p."}, "notes": ["Our DFT code projects the states on free atoms' orbitals, made orthogonal by Löwdin's method, and our own script averages over energy, so counts and shares are approximate.", "A shell's centre is the mean energy of the middle 80% of its filled states, over all its element's atoms, and its marks are the means around their 10% and 90% points. Its count includes its share of the bonds, so a formally empty shell has one too.", "What a shell has below the lowest energy that is counted, as in the 2s bands of N, O and F, is left out, so its count can be short.", "Energies are from the valence-band top, and states are counted down to −12 eV. A shell may have gaps between its marks, so its centre is a mean and needn't be a level. Weight in a distant band can pull a mark far out, and the centre too.", "The shares of the highest filled and the lowest empty state are means over any states that are degenerate with them. Those within 0.3 eV can differ, since a flatter band nearby can outweigh that state.", "The rest of the states lies in shells that aren't named, such as most elements' outer s, or in no orbital, as between the atoms. Most metals' empty p shells aren't projected on, so their neighbours' counts and shares take in part of that weight.", "The remaining notes are on the crystal's structure and ground state.", "In a chromate or an alkali metal's vanadate, the gap in r²SCAN can be too wide, as four were by 15 to 23% in our tests."], "caution": "The crystal's structure or ground state is in some doubt; see the notes after the results.", "values": {"filled_shells": {"Cr 3d": {"electrons_per_atom": 3.9, "centre_eV": -3.75, "lower_mark_eV": -4.8, "upper_mark_eV": -2.4}, "O 2p": {"electrons_per_atom": 4.7, "centre_eV": -2.24, "lower_mark_eV": -4.4, "upper_mark_eV": -0.4}}, "shares_within_0.3_eV_of_the_valence_band_top_percent": {"O 2p": 98, "Cr 3d": 1, "the rest": 1}, "shares_within_0.3_eV_of_the_conduction_band_bottom_percent": {"Cr 3d": 56, "O 2p": 38, "the rest": 6}, "shares_of_the_highest_filled_state_percent": {"O 2p": 98, "Cr 3d": 1, "the rest": 1}, "shares_of_the_lowest_empty_state_percent": {"Cr 3d": 58, "O 2p": 36, "the rest": 6}}, "structure": {"cell": {"a": 6.669, "b": 6.744, "c": 6.56, "beta": 103.74}, "sites": [["Mg", "2a", 0.0299, 0, 0.1471], ["Cr", "2a", 0.0828, 0.5017, 0.348], ["Cr", "2a", 0.4384, 0.5818, 0.7591], ["O", "2a", 0.0316, 0.6904, 0.1894], ["O", "2a", 0.0592, -0.0009, 0.4865], ["O", "2a", 0.2784, 0.498, 0.8899], ["O", "2a", 0.0477, 0.3064, 0.1996], ["O", "2a", 0.3334, 0.5097, 0.4933], ["O", "2a", 0.4433, 0.8136, 0.7669], ["O", "2a", 0.3317, 0.9881, 0.1595]], "relaxed_in": "r²SCAN", "starting_structure": "a calculated one from the Materials Project"}, "ground_state": {"method": "r²SCAN", "program": "our DFT code", "energy_above_hull_meV_per_atom": 54, "magnetic_order": "none"}, "notes_on_the_results": {"notes": ["The remaining notes are on the crystal's structure and ground state.", "The crystal's relaxation moved far from the starting structure.", "The crystal lies 54 meV per atom above another structure of this formula, one from our own calculations in space group R-3."]}, "run_times": {"this_property": ["Our DFT code, r²SCAN single point with density of states (20 atoms, 4×4×4 k-mesh, 9×9×9 k-mesh for the density of states): 97 s on 16 vCPUs (Intel Xeon)."]}}